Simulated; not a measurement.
{"formula": "CuRh2S4", "space_group": "Fd-3m", "property": "relaxed structure and ground state", "method": {"name": "revPBE+D3", "program": "dft", "in_general": "The crystal is relaxed with density functional theory in a plane-wave PAW code, using revPBE+D3, with spin. That is revPBE, a GGA functional, with the D3(BJ) correction for dispersion forces. DFT starts from a learned potential's guess (PET-MAD or PET-OMat) where that lies near the starting structure, and from the starting structure too where the guess goes far. A few collinear magnetic orders are tried wherever a moment survives, and the relaxation keeps the starting symmetry unless such an order lowers it. All this is at 0 K, for perfectly ordered crystals, without zero-point energy, spin–orbit coupling or a Hubbard U."}, "structure": {"origin_choice": 2, "cell": {"a": 9.696}, "sites": [["Cu", "8a", 0.125, 0.125, 0.125], ["Rh", "16d", 0.5, 0.5, 0.5], ["S", "32e", 0.2581, 0.2581, 0.2581]], "relaxed_in": "revPBE+D3", "starting_structure": "a measured one from the Crystallography Open Database", "before_relaxation": {"space_group": "Fd-3m", "origin_choice": 2, "cell": {"a": 9.791}, "sites": [["Cu", "8a", 0.125, 0.125, 0.125], ["Rh", "16d", 0.5, 0.5, 0.5], ["S", "32e", 0.259, 0.259, 0.259]]}}, "values": {"volume_Å3_per_atom": 16.28, "density_g_per_cm3": 5.79, "formation_energy_eV_per_atom": -0.481, "band_gap_eV": 0.0, "magnetic_order": "none"}, "measured": ["Measured at an unlisted temperature: a = 9.791 Å (Riedel et al., Journal of Solid State Chemistry, 1981; COD 9012150). The relaxed volume is 2.9% smaller. In the measured cell, the relaxed fractional coordinates put every atom within 0.02 Å of its measured place."], "notes_on_the_results": {"notes": ["Relaxed CuRh₂S₄: space group Fd-3m, 14 atoms in the primitive cell, 16.28 Å³ per atom, 5.79 g/cm³", "Neighbours: Cu has 4 S at 2.23 Å [CuS₄ tetrahedron]. Rh has 6 S at 2.35 Å [RhS₆ octahedron, angles 86 to 94°]. S has 1 Cu at 2.23 Å and 3 Rh at 2.35 Å. The shortest Rh–Rh distance is 3.43 Å.", "Formation energy: −0.481 eV per atom, from fcc Cu (space group Fm-3m), fcc Rh (space group Fm-3m) and orthorhombic S₈ (space group Fddd).", "Magnetism: no moments. No lower state came from starting with parallel spins.", "Band gap (revPBE+D3): none, so it is a metal. The density of states at the Fermi level, averaged over about 0.1 eV, is 0.71 per eV per atom."]}, "run_times": {"this_calculation": ["revPBE+D3 single point, 5 runs (14 atoms): from 5 s (5×5×5 k-mesh, light settings) to 8 s (5×5×5 k-mesh, spin-polarised, light settings) on 4 vCPUs (AMD EPYC), summing to 36 s.", "revPBE+D3 relaxation (14 atoms, 6×6×6 k-mesh, 5 steps): 14 s on 4 vCPUs (AMD EPYC).", "revPBE+D3 single point with band energies (14 atoms, 6×6×6 k-mesh, bands at 45 k-points): 12 s on 4 vCPUs (AMD EPYC).", "s-dftd3, D3 dispersion energies at several volumes (14 atoms): 1 s on 4 vCPUs (AMD EPYC).", "Together these used 4.2 vCPU-minutes."]}}